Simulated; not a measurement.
{"formula": "Na3PaU2Se6", "space_group": "C2/m", "property": "altermagnetism and spin splitting", "method": {"name": "r²SCAN+rVV10", "program": "dft", "known_error": "Its classing of a given order agreed with a second analysis for all 137 antiferromagnets in our tests, so it is as sure as the calculated order and structure."}, "notes": ["These values belong to the calculated collinear order, which may well not be the real one, and another order would have others.", "The values leave out spin–orbit coupling.", "The remaining notes are on the crystal's structure and ground state.", "Few compounds of Pa have been made, so a missing competing phase is likelier than usual.", "A partly filled 5f shell has several states in r²SCAN, and a calculation can end in one that is up to 0.1 eV per atom above the lowest, with another gap and another ranking of the magnetic orders.", "The moments on protactinium and uranium are the spins alone, without the orbital moment, which opposes the spin and is usually as large or larger. The real moments on protactinium and uranium, and their order, may be quite different, or they may vanish.", "r²SCAN puts the filled 5f levels of protactinium and uranium too high and the empty ones too low, which can close a gap.", "r²SCAN+rVV10 can give a metal moments that are too large, or that the real one lacks, and can choose the wrong order."], "structure": {"cell": {"a": 7.149, "b": 12.376, "c": 7.42, "beta": 108.72}, "sites": [["Na", "2a", 0, 0, 0], ["Na", "4g", 0, 0.3322, 0], ["Pa", "2d", 0, 0.5, 0.5], ["U", "4h", 0, 0.1667, 0.5], ["Se", "4i", 0.252, 0, 0.7424], ["Se", "8j", 0.2454, 0.3355, 0.7428]], "relaxed_in": "r²SCAN+rVV10", "starting_structure": "a calculated one from the Alexandria database"}, "values": {"is_altermagnet": false, "largest_spin_moment_within_a_sphere_μB": 2.63}, "ground_state": {"method": "r²SCAN+rVV10", "program": "dft", "energy_above_hull_meV_per_atom": 8, "magnetic_order": "antiferromagnetic"}, "notes_on_the_results": {"notes": ["In the calculated order, spins are parallel out to 7.15 Å, and opposed in all of the Pa–Pa pairs at 7.42 Å and in all of the Pa–U pairs at 7.42 Å. The real crystal's pattern can be another.", "It isn't an altermagnet, since a translation takes one spin's atoms to the other's, which makes the two spins' bands the same at every k-point. None of the orders that were searched is one."]}}